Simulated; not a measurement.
{"series": "Selective deposition: Ru(dmpd)₂ [bis(2,4-dimethylpentadienyl)ruthenium], with no inhibitor, on two surfaces. The first is bare Ru(0001), and the second is each member in turn", "what_changes": "the second surface", "about": "These values are gathered from the members' own records, and the series may have further members that aren't given here. A pair of members is compared in the methods that have both. The methods disagree on it if two put it in opposite orders, each by more than any stated margin, and it's otherwise too close to tell if one is within that margin. Signs are counted likewise. A percentage is null where the mean size is within the margin. Agreement between methods doesn't show that they're right.", "quantities": [{"quantity": "log₁₀ of the precursor's uptake on the first surface over that on the second, at 250 °C", "methods_and_checks": ["Plane-wave PAW DFT, on periodic slabs. Learned potentials quenched any glass and proposed the poses and paths, and r²SCAN+rVV10 refined the lowest, so it gives the structures, bond lengths and charges. The other functionals' energies are single points on those structures, with hybrids only where the slab has a gap. A lower pose or path may exist, and only a few sorts of first reaction were searched. Rates are by transition-state theory, with the precursor at 10 Pa, and some vibrations only estimated. They can't exceed the collisions, so methods that reach that limit agree whatever their barriers. The precursor's uptake is how often an empty site gains it for at least a second. Where the bound molecule stays that long, every collision is assumed to count, less any that a calculated saddle before that state turns back. Otherwise it's the collisions times the chance of its likeliest reaction that leaves its central atom there. It has a range where a product can fall back or carry that atom off, or where the whole molecule, if it ignored its neighbours, would fill most sites but leaves within a second, as the further step that uses that state up takes a second or no time. Where r²SCAN+rVV10 has a by-product leave within that second, its calculated exit is the further step, and gives no range. A method that gives a member such a range has no value for it, so the tallies leave it out, and can overstate the agreement. An H that splits off on a metal is assumed not to return. rev-vdW-DF2 and optB88-vdW are close kin, so their agreement shows little. A star marks what is bound to the surface, and ·H a molecule or ligand that has taken up a hydrogen. This method's transition states missed our check against measurements: r²SCAN+rVV10 put 18 of 19, mostly of small molecules on silicon and metals, lower against the gas than experiments do, and was off by 0.38 eV on average (76% of their mean size, or 3.7 decades in a rate at 250 °C), and rev-vdW-DF2 by 0.30 eV (59%). A second check judged r²SCAN+rVV10's mean errors by pass marks that we fixed beforehand. Its measurements are mostly of small molecules, and its desorptions mostly of weakly bound ones, near 200 K. The 55 free-energy barriers to desorption from metals were 22% off, mostly too high, which passes, but is no better than guessing one value for all (rev-vdW-DF2 was 30% off, mostly too low, and misses). Without Au and Ag r²SCAN+rVV10's error is 32%, which would miss. The 31 on bare oxides and graphite were 18% off, which passes (rev-vdW-DF2 was 29% off, and misses). The 20 prefactors of desorption were 1.5 decades off, mostly too high, which only just passes, but is no better than guessing one value for all. The 16 free-energy barriers to a first reaction on metals were 26% off, mostly too low, which misses (rev-vdW-DF2 was 26% off, mostly too low, and misses). The 14 free-energy barriers to a layer's decomposition on metals were 51% off, mostly too high, which misses, and is no better than guessing one value for all (rev-vdW-DF2 was 50% off, and misses). The worst was four times too high, in a perfect layer that left its fragments no free site, and 3 more layers gave no value. The 10 chances that a precursor reacts at a collision were 4.2 decades off, too high in 8, which misses, and is no better than guessing one value for all (rev-vdW-DF2 was 4.0 decades off, too high in 8, and misses). About half of those references are our estimates from the dose that saturates a face, whereas the calculation is for its best site. The 12 chances that H₂ or CH₄ reacts at a collision with a metal were 1.6 decades off, too high in 12, which passes (rev-vdW-DF2 was 1.0 decades off, too high in 10, and passes). The 43 full layers' densities were 27% off, which misses. On metals the outcome was right for 42 of 43 molecules that react on heating, and 18 of 27 that leave whole, which misses. Another 5 of its slowest cases hadn't ended. No rate was checked for a precursor of Mo, Ru or Hf, on a native oxide, or for any precursor on a layer. Such calculations failed our test of whether they predict a measured selectivity. A kinetic rule, which we fixed beforehand, turned their energies into a call of growth on one surface, on the other, or with no selectivity. It was right for 22 of 50 published cases (44%), where always saying “no selectivity” is right for 25. Of the 25 selective cases it got 6 and had 3 backwards, and it called 9 of the other 25 selective. Where all the functionals agreed it was right for 19 of 38. On 24 further cases it got 11, as does that same guess. This tests the slabs, the energies and that rule together, and says nothing of any one energy's accuracy. The simpler comparisons of rates that are given here weren't tested themselves, and neither they nor the methods' agreement should be read as a forecast of whether or where a film grows. Each surface is one small, ideal patch, which is taken to stay as it is. A rate is that of the most reactive site that was found, however scarce, so a face with few such sites can seem as reactive as one with many. Steps, grain boundaries, dirt, later reactions, the precursor's decomposition in the gas and the growth of nuclei are left out, so a ratio of first steps' rates isn't a film's selectivity."], "members": [{"member": "AlN(0001), with NH₂ on three in four of the top Al atoms and NH₃ on the rest", "note": "By r²SCAN+rVV10, on Ru(0001) the precursor binds by 3.7 eV and stays, and is assumed to be taken up at every collision, which is an upper limit, as any barrier on its way in is left out. On Ru(0001) its bound state already has a bond far longer than in the gas, and so is partly reacted. On AlN the precursor is taken up by reacting (N–H* + Ru(dmpd)₂ → N–Ru(dmpd)* + Hdmpd), at under 10^-10 s⁻¹. On AlN part of that reaction's way has no calculated top, so the rate may be too high. On AlN that reaction may have an easier way than the one that is given, so the rate may be too low. Its calculated uptake is at least tenfold faster on Ru(0001) by all 3 methods. Its binding on Ru(0001) has these doubts. The bound molecule comes within 2.5 Å of its periodic image, so its energy includes that contact. The bound molecule has a bond far longer than in the gas (Ru–C, by 91%), so it's only loosely called whole. Its binding, and the barriers that count from it, are those of a molecule that has already opened or partly come apart. Its reaction on AlN has these doubts. Another proposed path, which might be lower, came to nothing in DFT. Its rate, and any one energy for its whole equation, let the by-product leave as the product takes its settled form, which has more bonds to the face. No barrier to that was searched for, so the rate is an upper limit.", "r²SCAN+rVV10": 24.6, "rev-vdW-DF2": 24.8, "optB88-vdW": 21.2}, {"member": "amorphous Al₂O₃ with 7.2 OH per nm²", "note": "By r²SCAN+rVV10, on Ru(0001) the precursor binds by 3.7 eV and stays, and is assumed to be taken up at every collision, which is an upper limit, as any barrier on its way in is left out. On Ru(0001) its bound state already has a bond far longer than in the gas, and so is partly reacted. On Al₂O₃ the precursor is taken up by reacting (O–H* + Ru(dmpd)₂ → O–Ru(dmpd)* + Hdmpd), at about 10^-4 s⁻¹. On Al₂O₃ that reaction may have an easier way than the one that is given, so the rate may be too low. Its calculated uptake is at least tenfold faster on Ru(0001) by all 3 methods. Its binding on Ru(0001) has these doubts. The bound molecule comes within 2.5 Å of its periodic image, so its energy includes that contact. The bound molecule has a bond far longer than in the gas (Ru–C, by 91%), so it's only loosely called whole. Its binding, and the barriers that count from it, are those of a molecule that has already opened or partly come apart. Its reaction on Al₂O₃ has these doubts. Another proposed path, which might be lower, came to nothing in DFT. Its saddle is very loose, or another motion's.", "r²SCAN+rVV10": 8.0, "rev-vdW-DF2": 9.4, "optB88-vdW": 5.8}, {"member": "amorphous HfO₂ with 6.7 OH per nm²", "note": "By r²SCAN+rVV10, on Ru(0001) the precursor binds by 3.7 eV and stays, and is assumed to be taken up at every collision, which is an upper limit, as any barrier on its way in is left out. On Ru(0001) its bound state already has a bond far longer than in the gas, and so is partly reacted. On HfO₂ the precursor is taken up by reacting (O–H* + Ru(dmpd)₂ → O–Ru(dmpd)* + Hdmpd), at very roughly 10^-2 s⁻¹. On HfO₂ the top is approximate, so the rate is rough. Its calculated uptake is at least tenfold faster on Ru(0001) by r²SCAN+rVV10 and rev-vdW-DF2, but left undecided between the two by optB88-vdW. It's over 1 s⁻¹ on both by optB88-vdW. Its binding on Ru(0001) has these doubts. The bound molecule comes within 2.5 Å of its periodic image, so its energy includes that contact. The bound molecule has a bond far longer than in the gas (Ru–C, by 91%), so it's only loosely called whole. Its binding, and the barriers that count from it, are those of a molecule that has already opened or partly come apart. Its reaction on HfO₂ has these doubts. Its top is the highest structure on the lowest way through all that DFT's search calculated, and may be no true saddle.", "r²SCAN+rVV10": 6.3, "rev-vdW-DF2": 8.6}, {"member": "amorphous Si₃N₄ with 4.3 NH₂ and 4.3 NH per nm²", "note": "By r²SCAN+rVV10, on Ru(0001) the precursor binds by 3.7 eV and stays, and is assumed to be taken up at every collision, which is an upper limit, as any barrier on its way in is left out. On Ru(0001) its bound state already has a bond far longer than in the gas, and so is partly reacted. On Si₃N₄ the precursor is taken up by reacting (N–H* + Ru(dmpd)₂ → N–Ru(dmpd)* + Hdmpd), at about 10^-5 s⁻¹. On Si₃N₄ part of that reaction's way has no calculated top, so the rate may be too high. Its calculated uptake is at least tenfold faster on Ru(0001) by all 3 methods. Its binding on Ru(0001) has these doubts. The bound molecule comes within 2.5 Å of its periodic image, so its energy includes that contact. The bound molecule has a bond far longer than in the gas (Ru–C, by 91%), so it's only loosely called whole. Its binding, and the barriers that count from it, are those of a molecule that has already opened or partly come apart. Its reaction on Si₃N₄ has these doubts. Its rate, and any one energy for its whole equation, let the by-product leave as the product takes its settled form, which has more bonds to the face. No barrier to that was searched for, so the rate is an upper limit.", "r²SCAN+rVV10": 8.9, "rev-vdW-DF2": 9.7, "optB88-vdW": 6.7}, {"member": "amorphous Ta₂O₅ with 4.7 OH per nm²", "note": "By r²SCAN+rVV10, on Ru(0001) the precursor binds by 3.7 eV and stays, and is assumed to be taken up at every collision, which is an upper limit, as any barrier on its way in is left out. On Ru(0001) its bound state already has a bond far longer than in the gas, and so is partly reacted. On Ta₂O₅ the precursor is taken up by reacting (O–H* + Ru(dmpd)₂ → O–Ru(dmpd)* + Hdmpd), at about 10^4 s⁻¹. On Ta₂O₅ part of that reaction's way has no calculated top, so the rate may be too high. Its calculated uptake is within tenfold on the two by r²SCAN+rVV10 and optB88-vdW, but at least tenfold faster on Ru(0001) by rev-vdW-DF2. It's over 1 s⁻¹ on both by all 3 methods. Its binding on Ru(0001) has these doubts. The bound molecule comes within 2.5 Å of its periodic image, so its energy includes that contact. The bound molecule has a bond far longer than in the gas (Ru–C, by 91%), so it's only loosely called whole. Its binding, and the barriers that count from it, are those of a molecule that has already opened or partly come apart. Its reaction on Ta₂O₅ has these doubts. Its saddle is that of one stage of the reaction, and wasn't joined to the reactants and the product, so a higher one may lie on the way. ", "r²SCAN+rVV10": 0.2, "rev-vdW-DF2": 1.1, "optB88-vdW": 0.0}, {"member": "amorphous TiO₂ with 4.1 OH per nm²", "note": "By r²SCAN+rVV10, on Ru(0001) the precursor binds by 3.7 eV and stays, and is assumed to be taken up at every collision, which is an upper limit, as any barrier on its way in is left out. On Ru(0001) its bound state already has a bond far longer than in the gas, and so is partly reacted. On TiO₂ the precursor is taken up by reacting (O–H* + Ru(dmpd)₂ → O–Ru(dmpd)* + Hdmpd), at about 10^3 s⁻¹. On TiO₂ part of that reaction's way has no calculated top, so the rate may be too high. Its calculated uptake is at least tenfold faster on Ru(0001) by r²SCAN+rVV10 and rev-vdW-DF2, but within tenfold on the two by optB88-vdW. It's over 1 s⁻¹ on both by all 3 methods. Its binding on Ru(0001) has these doubts. The bound molecule comes within 2.5 Å of its periodic image, so its energy includes that contact. The bound molecule has a bond far longer than in the gas (Ru–C, by 91%), so it's only loosely called whole. Its binding, and the barriers that count from it, are those of a molecule that has already opened or partly come apart. Its reaction on TiO₂ has these doubts. Its rate, and any one energy for its whole equation, let the by-product leave as the product takes its settled form, which has more bonds to the face. No barrier to that was searched for, so the rate is an upper limit.", "r²SCAN+rVV10": 1.3, "rev-vdW-DF2": 2.8, "optB88-vdW": 0.1}, {"member": "hydroxylated monoclinic ZrO₂(-111), with 4.5 bridging OH per nm²", "note": "By r²SCAN+rVV10, on Ru(0001) the precursor binds by 3.7 eV and stays, and is assumed to be taken up at every collision, which is an upper limit, as any barrier on its way in is left out. On Ru(0001) its bound state already has a bond far longer than in the gas, and so is partly reacted. On ZrO₂ the precursor is taken up by reacting (O–H* + Ru(dmpd)₂ → O–Ru(dmpd)* + Hdmpd), at about 10^-5 s⁻¹. On ZrO₂ part of that reaction's way has no calculated top, so the rate may be too high. Its calculated uptake is at least tenfold faster on Ru(0001) by all 3 methods. Its binding on Ru(0001) has these doubts. The bound molecule comes within 2.5 Å of its periodic image, so its energy includes that contact. The bound molecule has a bond far longer than in the gas (Ru–C, by 91%), so it's only loosely called whole. Its binding, and the barriers that count from it, are those of a molecule that has already opened or partly come apart. Its reaction on ZrO₂ has these doubts. Its rate, and any one energy for its whole equation, let the by-product leave as the product takes its settled form, which has more bonds to the face. No barrier to that was searched for, so the rate is an upper limit.", "r²SCAN+rVV10": 8.8, "rev-vdW-DF2": 10.4, "optB88-vdW": 6.9}, {"member": "methylated amorphous SiO₂ (a model of SiOCH), with 2.8 Si–CH₃ and 1.4 OH per nm²", "note": "By r²SCAN+rVV10, on Ru(0001) the precursor binds by 3.7 eV and stays, and is assumed to be taken up at every collision, which is an upper limit, as any barrier on its way in is left out. On Ru(0001) its bound state already has a bond far longer than in the gas, and so is partly reacted. On SiOCH the precursor is taken up by reacting (O–H* + Ru(dmpd)₂ → O–Ru(dmpd)* + Hdmpd), at about 10^-5 s⁻¹. On SiOCH that reaction may have an easier way than the one that is given, so the rate may be too low. Its calculated uptake is at least tenfold faster on Ru(0001) by all 3 methods. Its binding on Ru(0001) has these doubts. The bound molecule comes within 2.5 Å of its periodic image, so its energy includes that contact. The bound molecule has a bond far longer than in the gas (Ru–C, by 91%), so it's only loosely called whole. Its binding, and the barriers that count from it, are those of a molecule that has already opened or partly come apart. Its reaction on SiOCH has these doubts. Its saddle is very loose, or another motion's.", "r²SCAN+rVV10": 9.5, "rev-vdW-DF2": 10.2, "optB88-vdW": 7.0}, {"member": "β-Si₃N₄(0001) with 6.0 OH and 6.0 NH per nm²", "note": "By r²SCAN+rVV10, on Ru(0001) the precursor binds by 3.7 eV and stays, and is assumed to be taken up at every collision, which is an upper limit, as any barrier on its way in is left out. On Ru(0001) its bound state already has a bond far longer than in the gas, and so is partly reacted. On hydroxylated Si₃N₄ the precursor is taken up by reacting (O–H* + Ru(dmpd)₂ → O–Ru(dmpd)* + Hdmpd), at about 10^-4 s⁻¹. On hydroxylated Si₃N₄ that reaction may have an easier way than the one that is given, so the rate may be too low. Its calculated uptake is at least tenfold faster on Ru(0001) by all 3 methods. Its binding on Ru(0001) has these doubts. The bound molecule comes within 2.5 Å of its periodic image, so its energy includes that contact. The bound molecule has a bond far longer than in the gas (Ru–C, by 91%), so it's only loosely called whole. Its binding, and the barriers that count from it, are those of a molecule that has already opened or partly come apart. Its reaction on hydroxylated Si₃N₄ has these doubts. Another proposed path, which might be lower, came to nothing in DFT. Its saddle is very loose, or another motion's.", "r²SCAN+rVV10": 7.6, "rev-vdW-DF2": 8.2, "optB88-vdW": 5.2}]}, {"quantity": "the precursor's binding energy on the first clean surface less that on the second, in eV, which is negative where the first binds it more strongly", "methods_and_checks": ["Plane-wave PAW DFT, on periodic slabs. Learned potentials quenched any glass and proposed the poses and paths, and r²SCAN+rVV10 refined the lowest, so it gives the structures, bond lengths and charges. The other functionals' energies are single points on those structures, with hybrids only where the slab has a gap. A lower pose or path may exist, and only a few sorts of first reaction were searched. This method's transition states missed our check against measurements: r²SCAN+rVV10 put 18 of 19, mostly of small molecules on silicon and metals, lower against the gas than experiments do, and was off by 0.38 eV on average (76% of their mean size, or 3.7 decades in a rate at 250 °C), and rev-vdW-DF2 by 0.30 eV (59%). A second check judged r²SCAN+rVV10's mean errors by pass marks that we fixed beforehand. Its measurements are mostly of small molecules, and its desorptions mostly of weakly bound ones, near 200 K. The 55 free-energy barriers to desorption from metals were 22% off, mostly too high, which passes, but is no better than guessing one value for all (rev-vdW-DF2 was 30% off, mostly too low, and misses). Without Au and Ag r²SCAN+rVV10's error is 32%, which would miss. The 31 on bare oxides and graphite were 18% off, which passes (rev-vdW-DF2 was 29% off, and misses). The 20 prefactors of desorption were 1.5 decades off, mostly too high, which only just passes, but is no better than guessing one value for all. The 16 free-energy barriers to a first reaction on metals were 26% off, mostly too low, which misses (rev-vdW-DF2 was 26% off, mostly too low, and misses). The 14 free-energy barriers to a layer's decomposition on metals were 51% off, mostly too high, which misses, and is no better than guessing one value for all (rev-vdW-DF2 was 50% off, and misses). The worst was four times too high, in a perfect layer that left its fragments no free site, and 3 more layers gave no value. The 10 chances that a precursor reacts at a collision were 4.2 decades off, too high in 8, which misses, and is no better than guessing one value for all (rev-vdW-DF2 was 4.0 decades off, too high in 8, and misses). About half of those references are our estimates from the dose that saturates a face, whereas the calculation is for its best site. The 12 chances that H₂ or CH₄ reacts at a collision with a metal were 1.6 decades off, too high in 12, which passes (rev-vdW-DF2 was 1.0 decades off, too high in 10, and passes). The 43 full layers' densities were 27% off, which misses. On metals the outcome was right for 42 of 43 molecules that react on heating, and 18 of 27 that leave whole, which misses. Another 5 of its slowest cases hadn't ended. No rate was checked for a precursor of Mo, Ru or Hf, on a native oxide, or for any precursor on a layer. These are calculated steps on ideal slabs, and no forecast of whether or where a film grows, even where the methods agree. A rule that we built on such steps called 22 of 50 published cases of selective deposition rightly (44%), where always saying “no selectivity” gets 25."], "members": [{"member": "AlN(0001), with NH₂ on three in four of the top Al atoms and NH₃ on the rest", "note": "Its binding on Ru(0001) has these doubts. The bound molecule comes within 2.5 Å of its periodic image, so its energy includes that contact. The bound molecule has a bond far longer than in the gas (Ru–C, by 91%), so it's only loosely called whole. Its binding, and the barriers that count from it, are those of a molecule that has already opened or partly come apart.", "r²SCAN+rVV10": -2.98, "rev-vdW-DF2": -2.4, "optB88-vdW": -1.84}, {"member": "amorphous Al₂O₃ with 7.2 OH per nm²", "note": "Its binding on Ru(0001) has these doubts. The bound molecule comes within 2.5 Å of its periodic image, so its energy includes that contact. The bound molecule has a bond far longer than in the gas (Ru–C, by 91%), so it's only loosely called whole. Its binding, and the barriers that count from it, are those of a molecule that has already opened or partly come apart.", "r²SCAN+rVV10": -2.55, "rev-vdW-DF2": -2.0, "optB88-vdW": -1.39}, {"member": "amorphous HfO₂ with 6.7 OH per nm²", "note": "Its binding on Ru(0001) has these doubts. The bound molecule comes within 2.5 Å of its periodic image, so its energy includes that contact. The bound molecule has a bond far longer than in the gas (Ru–C, by 91%), so it's only loosely called whole. Its binding, and the barriers that count from it, are those of a molecule that has already opened or partly come apart.", "r²SCAN+rVV10": -2.22, "rev-vdW-DF2": -1.81, "optB88-vdW": -1.12}, {"member": "amorphous Si₃N₄ with 4.3 NH₂ and 4.3 NH per nm²", "note": "Its binding on Ru(0001) has these doubts. The bound molecule comes within 2.5 Å of its periodic image, so its energy includes that contact. The bound molecule has a bond far longer than in the gas (Ru–C, by 91%), so it's only loosely called whole. Its binding, and the barriers that count from it, are those of a molecule that has already opened or partly come apart.", "r²SCAN+rVV10": -2.82, "rev-vdW-DF2": -2.27, "optB88-vdW": -1.67}, {"member": "amorphous Ta₂O₅ with 4.7 OH per nm²", "note": "Its binding on Ru(0001) has these doubts. The bound molecule comes within 2.5 Å of its periodic image, so its energy includes that contact. The bound molecule has a bond far longer than in the gas (Ru–C, by 91%), so it's only loosely called whole. Its binding, and the barriers that count from it, are those of a molecule that has already opened or partly come apart.", "r²SCAN+rVV10": -2.3, "rev-vdW-DF2": -1.9, "optB88-vdW": -1.2}, {"member": "amorphous TiO₂ with 4.1 OH per nm²", "note": "Its binding on Ru(0001) has these doubts. The bound molecule comes within 2.5 Å of its periodic image, so its energy includes that contact. The bound molecule has a bond far longer than in the gas (Ru–C, by 91%), so it's only loosely called whole. Its binding, and the barriers that count from it, are those of a molecule that has already opened or partly come apart.", "r²SCAN+rVV10": -2.41, "rev-vdW-DF2": -1.91, "optB88-vdW": -1.22}, {"member": "hydroxylated monoclinic ZrO₂(-111), with 4.5 bridging OH per nm²", "note": "Its binding on Ru(0001) has these doubts. The bound molecule comes within 2.5 Å of its periodic image, so its energy includes that contact. The bound molecule has a bond far longer than in the gas (Ru–C, by 91%), so it's only loosely called whole. Its binding, and the barriers that count from it, are those of a molecule that has already opened or partly come apart.", "r²SCAN+rVV10": -2.6, "rev-vdW-DF2": -2.14, "optB88-vdW": -1.54}, {"member": "methylated amorphous SiO₂ (a model of SiOCH), with 2.8 Si–CH₃ and 1.4 OH per nm²", "note": "Its binding on Ru(0001) has these doubts. The bound molecule comes within 2.5 Å of its periodic image, so its energy includes that contact. The bound molecule has a bond far longer than in the gas (Ru–C, by 91%), so it's only loosely called whole. Its binding, and the barriers that count from it, are those of a molecule that has already opened or partly come apart.", "r²SCAN+rVV10": -2.79, "rev-vdW-DF2": -2.24, "optB88-vdW": -1.55}, {"member": "β-Si₃N₄(0001) with 6.0 OH and 6.0 NH per nm²", "note": "Its binding on Ru(0001) has these doubts. The bound molecule comes within 2.5 Å of its periodic image, so its energy includes that contact. The bound molecule has a bond far longer than in the gas (Ru–C, by 91%), so it's only loosely called whole. Its binding, and the barriers that count from it, are those of a molecule that has already opened or partly come apart.", "r²SCAN+rVV10": -2.81, "rev-vdW-DF2": -2.25, "optB88-vdW": -1.68}]}]}